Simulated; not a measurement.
{"formula": "Zr2TaRu5B2", "space_group": "P4/mbm", "property": "Bader charges", "method": {"name": "r²SCAN, with Bader's analysis of the density", "program": "our DFT code", "known_error": "In our tests on over 100 crystals, our DFT code's and VASP's mean charges of an element differed by 0.01 e in the median, and by about 0.3 e at most, in perchlorates, where our DFT code's match a calculation with all the electrons."}, "notes": ["Sites are numbered by element in the order of the structure's list, and are given only where an element's atoms differ by 0.05 e or more.", "A Bader charge is not an oxidation state: in a salt it's usually smaller, and in an alloy it also counts how the atoms share the space.", "Our own script averages the atoms' charges, and gives any maximum of the density on a bond between two like atoms of a non-metal or metalloid to those atoms.", "Electrons between the atoms, as in an electride, count as an atom's unless the density has a maximum there.", "The values leave out spin–orbit coupling."], "values": {"mean_charges_e": {"Zr": 1.72, "Ta": 1.25, "Ru": -0.79, "B": -0.36}, "charges_of_unlike_sites_e": {"Ru1": -0.54, "Ru2": -0.86}, "mean_basin_volumes_Å3": {"Zr": 12.4, "Ta": 13.1, "Ru": 16.8, "B": 8.0}}, "structure": {"cell": {"a": 9.447, "c": 3.093}, "sites": [["Zr", "4g", 0.1756, 0.6756, 0], ["Ta", "2a", 0, 0, 0], ["Ru", "2c", 0, 0.5, 0.5], ["Ru", "8j", 0.0706, 0.218, 0.5], ["B", "4g", 0.379, 0.879, 0]], "relaxed_in": "r²SCAN", "starting_structure": "a calculated one from the Alexandria database"}, "ground_state": {"method": "r²SCAN", "program": "our DFT code", "energy_above_hull_meV_per_atom": 0, "magnetic_order": "none"}, "run_times": {"this_property": ["Our DFT code, r²SCAN single point with Bader charges (20 atoms, 324 k-points): 28 s on 16 vCPUs (Intel Xeon)."]}}